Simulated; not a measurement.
{"formula": "Ba2Pt4ZnSn3", "space_group": "P-4m2", "property": "Mössbauer parameters", "of": {"nucleus": "119Sn"}, "method": {"name": "r²SCAN", "program": "dft", "known_error": "In our tests its isomer shifts missed 27 measured ones by 0.12 mm/s on average, and its splittings were typically a quarter off, and too large for tin(II)."}, "notes": ["The parameters are for atoms at rest. Velocities are for the γ ray of 23.87 keV. The splitting has the sign of eQVzz, for the excited level's tabulated quadrupole moment Q of −132 mb (Stone, IAEA, INDC(NDS)-0833, 2021). A site's number counts its element's sites in the structure's order.", "The isomer shift is against CaSnO₃ or SnO₂, from the density at the nucleus by a straight line that is fitted to the measured shifts of 27 sites. How well it ranks similar crystals hasn't been tested.", "Spin–orbit coupling is left out, which can move the gradients at and beside Pt and Sn. In our tests it moved some heavy elements' by next to nothing, and Bi's in Bi₂Se₃ by over half."], "structure": {"cell": {"a": 4.735, "c": 10.52}, "sites": [["Ba", "2g", 0, 0.5, 0.2515], ["Pt", "1a", 0, 0, 0], ["Pt", "1b", 0.5, 0.5, 0], ["Pt", "2g", 0, 0.5, 0.6198], ["Zn", "1c", 0.5, 0.5, 0.5], ["Sn", "1d", 0, 0, 0.5], ["Sn", "2g", 0, 0.5, 0.8774]], "relaxed_in": "r²SCAN", "starting_structure": "a calculated one from the Alexandria database"}, "values": {"sites": {"Sn1": {"isomer_shift_mm_per_s": 1.81, "quadrupole_splitting_mm_per_s": 0.4, "Vzz_1e21_V_per_m2": -4.79, "asymmetry": 0, "Vzz_axis": "along c"}, "Sn2": {"isomer_shift_mm_per_s": 1.76, "quadrupole_splitting_mm_per_s": 0.18, "Vzz_1e21_V_per_m2": -2.15, "asymmetry": 0.32, "Vzz_axis": "along c (towards a neighbouring Pt)"}}, "mean_isomer_shift_mm_per_s": 1.78}, "ground_state": {"method": "r²SCAN", "program": "dft", "energy_above_hull_meV_per_atom": 39, "magnetic_order": "none"}, "notes_on_the_results": {"notes": ["By Löwdin's projections, Sn1's valence shell holds 1.42 s and 2.91 p electrons, of which the p orbital along the axis of Vzz holds 0.96 electrons, and the two across it 0.97 each on average; Sn2's valence shell holds 1.41 s and 2.71 p electrons, of which the p orbital along the axis of Vzz holds 0.92 electrons, and the two across it 0.89 each on average. These counts move charge from anions to cations, so they compare only between sites with like neighbours, and to about 0.03 electron. In our tests an imbalance of under 0.2 electron followed the gradient poorly. In a few test crystals an s electron was worth about +3.6 mm/s of shift, and a p electron −0.4."]}, "run_times": {"this_property": ["r²SCAN single point with electric field gradients (10 atoms, 1,690 k-points): 32 s on 16 vCPUs (AMD EPYC).", "r²SCAN single point with electric field gradients (10 atoms, 768 k-points): 59 s on 4 vCPUs (AMD EPYC).", "r²SCAN single point (10 atoms, 384 k-points): 47 s on 4 vCPUs (AMD EPYC).", "Together these used 16 vCPU-minutes."]}}